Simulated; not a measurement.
{"formula": "SiC", "space_group": "P6_3mc", "property": "Pockels effect", "method": {"name": "r²SCAN perturbation theory for χ⁽²⁾, the Raman tensors, the Born charges and the vibrations at Γ, in a clamped cell at 0 K and at low optical frequency", "program": "The DFT code for χ⁽²⁾, the Raman tensors and the refractive indices for the vibrations, the Born charges and the clamped permittivity for the crystal's structure, with our own scripts for combining those by Veithen, Gonze and Ghosez's formula", "known_error": "In our tests on ten bulk crystals with gaps over 1.5 eV in r²SCAN, a main entry was typically 16% from the measured one and 0.6 to 1.3 times it, but three or four times off against films of AlN and GaN, and other entries were rougher."}, "notes": ["r is in Voigt's notation, with x along a and z along c. Symmetry gives the entries that aren't listed, and all change sign in the inverted crystal.", "Each largest value is over all polarisations of the light and directions of the field. The field's sense, which isn't given, is the one that makes r positive, and its parts' signs follow that.", "A field E changes the refractive index n by −n³rE/2.", "The remaining notes are on the crystal's structure and ground state.", "The gap in r²SCAN is typically 20 to 30% too narrow, by our tests."], "caution": "The crystal's structure or ground state is in some doubt; see the notes after the results.", "values": {"largest_r_pm_per_V": 0.39, "largest_n3r_pm_per_V": 6.84, "largest_n3r_over_the_permittivity_along_the_field_pm_per_V": 0.68, "of_the_largest_r": {"light_polarised": "along c", "field": "along c", "electrons_part_pm_per_V": 1.02, "ions_part_pm_per_V": -0.63, "clamped_permittivity_along_the_field": 10.1, "vibrations_that_give_most": [{"frequency_cm-1": 792, "part_pm_per_V": -0.63, "kinetic_energy": "70% on C and 30% on Si"}]}, "r_pm_per_V": {"r33": -0.39, "r13": 0.3, "r51": 0.29}, "electrons_parts_pm_per_V": {"r33": -1.02, "r13": 0.54, "r51": 0.53}, "ions_parts_pm_per_V": {"r33": 0.63, "r13": -0.24, "r51": -0.24}, "refractive_indices_for_light_polarised": {"across c": 2.562, "along c": 2.593}}, "measured": ["Measured on SiC (phase not stated): refractive index 2.648 (at 589 nm, in the basal plane).", "Measured on SiC (α): refractive index 2.691 (at 589 nm, along c, mean for alpha-type).", "Measured on SiC (6H, P63mc): refractive index 2.65 (at 620 nm, in the basal plane, 293 K).", "Measured on SiC (6H, P63mc): refractive index 2.55 (in the basal plane, 300 K, infrared).", "Measured on SiC (moissanite, P63mc): refractive index 2.654 (single crystal, at 755 nm, along c)."], "structure": {"cell": {"a": 3.079, "c": 20.137}, "sites": [["Si", "2a", 0, 0, 0], ["Si", "2b", "1/3", "2/3", 0.1249], ["Si", "2b", "1/3", "2/3", 0.3751], ["Si", "2b", "1/3", "2/3", 0.75], ["C", "2a", 0, 0, 0.0938], ["C", "2b", "1/3", "2/3", 0.2186], ["C", "2b", "1/3", "2/3", 0.4688], ["C", "2b", "1/3", "2/3", 0.844]], "relaxed_in": "r²SCAN", "starting_structure": "a measured one from the Crystallography Open Database"}, "ground_state": {"method": "r²SCAN", "program": "dft", "energy_above_hull_meV_per_atom": 0, "magnetic_order": "none"}, "notes_on_the_results": {"notes": ["The electrons' response keeps r²SCAN's own gap, which is about 2.5 eV on its k-mesh, though a mesh can miss the band edges. The cell is clamped, as above its acoustic resonances, so the part that a piezoelectric strain adds is left out.", "The product n³r is largest for about the same light and field as r.", "The ratio of n³r to the clamped permittivity along the field is largest for about the same light and field as r.", "The structure was relaxed with older ones. The vibrations and the Born charges have the older ones too.", "The remaining notes are on the crystal's structure and ground state.", "One structure of this formula that might lie lower, SiC (a second form in space group R3m, with 98 atoms in its primitive cell), went uncalculated, so the energy above the hull may be too low."]}, "run_times": {"this_property": ["r²SCAN DFPT Γ-point phonons, permittivity and Born charges with their ground state (16 atoms, 128 k-points, further k-points of its own for the field's response): 30 s on 16 vCPUs (AMD EPYC).", "r²SCAN DFPT Raman tensors and χ⁽²⁾ with their ground state (16 atoms, 25 k-points, further k-points of its own for the field's response): 1.7 min on 16 vCPUs (Intel Xeon).", "Together these used 35 vCPU-minutes."]}}